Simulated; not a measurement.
{"film": "amorphous In–Zn oxide (In:Zn = 1:1)", "defect": "none", "method": "Plane-wave PAW DFT in VASP 6.6.1, with the potentials In_d, Ga_d_GW, Zn, O and H, at 450 eV, in a periodic amorphous cell of about 72 metal atoms, made self-consistent at the one k-point (¼, ¼, ¼). Each run begins with a rough one in PBEsol, which in a charged cell gives a BRMIX warning, as it starts from neutral atoms. Every run is a single point at a structure that r²SCAN relaxed in our DFT code, in a cell that a learned potential had quenched. r²SCAN and LAK are meta-GGAs, and HSE06 is a screened hybrid. A quadrupole coupling, as NMR sees it, is C_Q = eQV_zz/h, where V_zz is the largest principal value in size of the electric field gradient at the nucleus, with the atoms at rest and no spin. η is that tensor's asymmetry, from 0 to 1, and near 1 the sign of C_Q means little. Q is 2.85783 for ²H, −25.58 for ¹⁷O, 772 for ¹¹⁵In, 107 for ⁷¹Ga and 122 for ⁶⁷Zn, in mb (Pyykkö, Mol. Phys. 116, 1328, 2018), the last good to 8%. The cores are frozen, so their polarisation is left out. Semicore r²SCAN frees the s and p shells under the metals' d shells, with their _sv_GW potentials at 520 eV. In, Ga and Zn count as bonded to O within 2.65, 2.35 and 2.5 Å, and to H within 2.45, 2.2 and 2.25, and H to O within 1.3.", "film's_making": "The film is modelled by 7 cubic, periodic and stoichiometric cells of 162 atoms, with no surface and no hydrogen of their own. A learned potential cooled each from a melt, at 10 K/ps from 1,900 to 700 K, at no pressure. 5 more of this film's cells were dropped for beginning to crystallise. r²SCAN relaxed the cells to zero pressure, though a cube keeps a shear stress of about 1 GPa, and aged them: it put a vacancy (neutral, and +2) or a proton at each O, or a hydride beside each metal atom, relaxed, undid that and relaxed again, and kept any form that was over 0.04 eV lower with no O–O or metal–metal bond. A wider search can still find lower ones. A sputtered or ALD film isn't made so, and its structure may differ.", "known_errors": "Against PySCF's r²SCAN with all electrons in 11 small molecules, the gradients at In, Ga and Zn were on average 10 to 12% too small with the usual potentials, and 2 to 4% with semicore ones, which free the next s and p shells. With either they were about 4% too small at O, and 3% too large at H. In four cells of amorphous InGaZnO₄, semicore potentials raised In's by 10%, Ga's by 9% and Zn's by 4%. No value here is corrected for that. In five defects' cells with the usual potentials, a cutoff of 600 eV or four k-points moved an element's in r²SCAN by under 1% on average. No larger cell was tried, and no second code has repeated a film.", "lab_check": "Against seven measured couplings of Zn, Ga and O in crystalline oxides and hydroxides, r²SCAN's median miss was 20%, which misses our bar of 15%, LAK's 20% and HSE06's 18%. r²SCAN's were 20 to 26% too small at three Ga, 43% at the one Zn, and up to 17% too large at three O. With semicore potentials, which we tried afterwards, its median miss was 18%. We found none at In or H, or in a film.", "series": "Quadrupole couplings: perfect cells of amorphous In–Zn oxide (In:Zn = 1:1)", "cell": {"name": "cell 7", "atoms": "In36 Zn36 O90", "side_Å": 12.81, "film's_density_g/cm³": 6.32}, "¹¹⁵In": {"columns": "the atom (and its neighbours), its shortest and longest bonds in Å, C_Q in MHz in r²SCAN, LAK, HSE06 and semicore r²SCAN, and η in r²SCAN", "rows": ["0 (6 O) 2.07 2.39 170 170 179 180 0.86", "1 (5 O) 2.06 2.33 -165 -164 -174 180 0.92", "2 (5 O) 2.07 2.42 -182 -181 -192 -201 0.81", "3 (4 O) 2.01 2.15 289 286 307 304 0.30", "4 (6 O) 2.09 2.27 163 161 172 171 0.34", "5 (6 O) 2.09 2.48 253 251 266 273 0.64", "6 (5 O) 2.06 2.17 -230 -229 -241 -243 0.71", "7 (5 O) 2.10 2.22 183 180 191 200 0.90", "8 (5 O) 2.10 2.30 177 173 188 209 0.92", "9 (5 O) 2.08 2.20 289 285 308 318 0.81", "10 (6 O) 2.14 2.53 228 225 242 252 0.22", "11 (5 O) 2.06 2.24 233 231 247 264 0.60", "12 (6 O) 2.14 2.28 124 123 131 129 0.19", "13 (5 O) 2.08 2.34 -176 -175 -186 -192 0.39", "14 (5 O) 2.05 2.44 196 194 206 207 0.79", "15 (5 O) 2.09 2.21 -194 -191 -207 -211 0.43", "16 (7 O) 2.21 2.36 126 125 134 148 0.49", "17 (6 O) 2.04 2.48 -397 -396 -423 -422 0.07", "18 (5 O) 2.12 2.19 177 175 184 202 0.45", "19 (5 O) 2.05 2.58 -156 -156 -168 -172 0.85", "20 (5 O) 2.09 2.24 230 226 242 253 0.29", "21 (5 O) 2.04 2.34 -347 -343 -369 -378 0.43", "22 (6 O) 2.10 2.22 104 103 109 115 0.22", "23 (5 O) 2.04 2.33 237 236 250 234 0.57", "24 (6 O) 2.07 2.62 281 280 293 303 0.36", "25 (5 O) 2.06 2.19 -77 -76 -81 100 0.99", "26 (5 O) 2.10 2.22 228 226 240 261 0.50", "27 (5 O) 2.09 2.38 -194 -192 -206 -222 0.70", "28 (6 O) 2.10 2.32 -175 -175 -186 -179 0.53", "29 (6 O) 2.13 2.32 -151 -150 -159 -159 0.78", "30 (6 O) 2.14 2.45 152 151 159 159 0.67", "31 (6 O) 2.09 2.31 134 134 144 145 0.47", "32 (5 O) 2.07 2.28 162 159 173 -180 0.97", "33 (5 O) 2.10 2.27 -197 -196 -211 -222 0.28", "34 (6 O) 2.08 2.27 -213 -212 -224 -218 0.31", "35 (5 O) 2.14 2.24 229 227 245 269 0.40"], "mean_size_of_C_Q_MHz": {"all": {"r²SCAN": 200, "LAK": 199, "HSE06": 212, "semicore r²SCAN": 219}, "the 21 with 5 O": {"r²SCAN": 203, "LAK": 201, "HSE06": 215, "semicore r²SCAN": 225}, "the 13 with 6 O": {"r²SCAN": 196, "LAK": 195, "HSE06": 207, "semicore r²SCAN": 208}}}, "⁶⁷Zn": {"columns": "the atom (and its neighbours), its shortest and longest bonds in Å, C_Q in MHz in r²SCAN, LAK, HSE06 and semicore r²SCAN, and η in r²SCAN", "rows": ["36 (4 O) 1.92 2.02 24.7 25.2 25.2 25.9 0.55", "37 (4 O) 1.86 2.02 25.6 26.1 26.1 25.7 0.77", "38 (4 O) 1.91 2.16 24.7 25.2 25.3 25.7 0.73", "39 (5 O) 1.94 2.22 -30.3 30.8 -31.4 30.7 0.99", "40 (4 O) 1.93 2.00 16.9 17.2 17.3 16.7 0.45", "41 (4 O) 1.95 2.05 16.7 17.1 17.2 17.0 0.90", "42 (4 O) 1.95 2.00 -8.8 -8.9 -9.2 -9.8 0.79", "43 (4 O) 1.90 2.02 14.5 14.8 15.0 14.2 0.71", "44 (4 O) 1.89 1.98 -13.1 -13.2 -13.8 -12.8 0.93", "45 (4 O) 1.95 2.00 17.2 17.5 17.4 18.1 0.86", "46 (4 O) 1.92 2.03 -21.0 -21.4 -22.1 -23.4 0.71", "47 (4 O) 1.88 2.10 -21.9 -22.2 -22.9 -22.7 0.27", "48 (4 O) 1.93 2.04 11.4 11.8 11.6 11.3 0.71", "49 (4 O) 1.88 2.11 -26.3 -26.5 -27.8 -27.9 0.89", "50 (4 O) 1.99 2.05 -15.5 -15.8 -16.1 -17.4 0.36", "51 (4 O) 1.89 2.04 19.2 19.6 19.6 20.1 0.80", "52 (4 O) 1.88 2.04 -19.6 -20.0 -20.6 -20.5 0.76", "53 (4 O) 1.99 2.01 10.3 10.7 10.6 10.2 0.40", "54 (4 O) 1.92 2.03 20.4 20.9 21.0 20.9 0.14", "55 (4 O) 1.88 1.97 21.5 21.8 21.8 22.5 0.67", "56 (4 O) 1.94 2.02 27.7 28.3 28.0 29.7 0.48", "57 (4 O) 1.92 2.03 -16.1 -16.4 -17.0 -15.9 0.52", "58 (4 O) 1.89 2.09 28.0 28.5 28.5 28.6 0.78", "59 (4 O) 1.95 2.10 -18.1 -18.5 -18.9 -19.5 0.85", "60 (4 O) 1.92 2.09 -22.4 -22.6 -23.4 -23.5 0.95", "61 (4 O) 1.97 1.99 -15.5 -15.8 -16.0 -16.7 0.77", "62 (4 O) 1.85 2.03 -25.0 -25.3 -26.2 -25.1 0.49", "63 (4 O) 1.92 2.04 18.5 18.7 18.9 18.6 0.62", "64 (4 O) 1.91 2.05 26.2 26.7 26.6 27.2 0.71", "65 (4 O) 1.91 2.10 25.0 25.3 25.4 25.9 0.67", "66 (4 O) 1.92 2.02 16.8 17.2 17.2 17.5 0.48", "67 (4 O) 1.92 2.06 21.2 21.7 21.6 21.8 0.54", "68 (4 O) 1.87 2.11 36.0 36.7 36.4 37.0 0.63", "69 (4 O) 1.92 2.11 24.7 25.0 25.2 25.8 0.80", "70 (4 O) 1.89 2.00 -21.8 -22.1 -23.1 -21.9 0.13", "71 (4 O) 1.93 2.08 21.6 21.9 22.0 22.1 0.42"], "mean_size_of_C_Q_MHz": {"all": {"r²SCAN": 20.7, "LAK": 21.0, "HSE06": 21.3, "semicore r²SCAN": 21.4}, "the 35 with 4 O": {"r²SCAN": 20.4, "LAK": 20.8, "HSE06": 21.0, "semicore r²SCAN": 21.1}}}, "¹⁷O": {"columns": "the atom (and its neighbours), its shortest and longest bonds in Å, C_Q in MHz in r²SCAN, LAK, HSE06 and semicore r²SCAN, and η in r²SCAN", "rows": ["72 (In2Zn2) 1.93 2.20 1.35 1.28 1.40 1.34 0.26", "73 (InZn3) 1.98 2.24 2.60 2.52 2.65 2.60 0.96", "74 (In3) 2.05 2.21 5.17 4.91 5.41 5.15 0.25", "75 (In2Zn2) 1.96 2.23 4.79 4.46 5.02 4.78 0.41", "76 (In2Zn2) 1.96 2.33 1.12 1.12 1.07 1.09 0.26", "77 (In4) 2.14 2.39 2.26 2.09 2.40 2.25 0.13", "78 (In2Zn2) 1.93 2.27 2.60 2.43 2.75 2.58 0.76", "79 (InZn2) 1.93 2.07 5.27 4.90 5.48 5.25 0.70", "80 (InZn2) 1.92 2.06 3.50 3.23 3.71 3.50 0.67", "81 (InZn3) 1.91 2.19 -2.66 -2.59 -2.77 -2.66 0.68", "82 (In3Zn) 1.99 2.38 2.04 -1.98 -2.15 2.04 1.00", "83 (In3Zn) 2.00 2.31 2.84 2.75 2.82 2.80 0.67", "84 (InZn2) 1.89 2.11 -4.43 -4.23 -4.67 -4.41 0.52", "85 (In3Zn) 1.93 2.32 -1.52 -1.45 -1.53 -1.51 0.62", "86 (In3Zn) 1.89 2.48 2.83 2.53 3.03 2.82 0.86", "87 (In3Zn) 2.02 2.39 -2.39 -2.30 -2.52 -2.36 0.18", "88 (In4) 2.09 2.33 -1.60 -1.51 -1.68 -1.59 0.47", "89 (In3Zn) 1.97 2.22 -2.53 -2.41 -2.59 -2.49 0.20", "90 (In3Zn) 1.95 2.53 -2.19 -2.04 -2.35 -2.19 0.17", "91 (In2Zn) 1.98 2.06 5.42 5.08 5.66 5.40 0.86", "92 (In2Zn2) 1.89 2.58 -2.17 -2.04 -2.33 -2.16 0.90", "93 (In2Zn2) 1.97 2.20 -2.13 -2.02 -2.23 -2.10 0.72", "94 (In3Zn) 1.99 2.22 -2.07 -1.91 -2.27 -2.06 0.12", "95 (In4) 2.08 2.44 -2.12 -1.98 -2.26 -2.09 0.62", "96 (In2Zn2) 1.92 2.27 1.82 1.76 1.96 1.83 0.34", "97 (In2Zn) 1.94 2.13 3.09 2.84 3.34 3.09 0.94", "98 (InZn3) 1.88 2.13 -1.86 -1.85 -1.89 -1.84 0.23", "99 (In3Zn) 2.10 2.34 -3.30 -3.05 -3.50 -3.28 0.50", "100 (In4) 2.11 2.27 1.52 1.47 1.56 1.51 0.98", "101 (In2Zn2) 1.85 2.36 2.65 2.53 2.77 2.64 0.65", "102 (InZn3) 1.90 2.13 -1.01 0.97 -1.11 -1.02 0.92", "103 (In2Zn2) 2.00 2.20 -1.03 -0.96 -1.10 -1.02 0.63", "104 (In2Zn2) 2.03 2.20 -2.71 -2.50 -2.85 -2.68 0.67", "105 (In3Zn) 2.04 2.28 2.16 2.09 2.28 2.15 0.74", "106 (In2Zn2) 2.05 2.19 -1.08 -1.05 -1.20 -1.09 0.75", "107 (InZn2) 1.88 2.09 1.99 1.86 2.10 1.99 0.29", "108 (In3) 2.08 2.16 4.26 3.90 4.54 4.24 0.67", "109 (In3Zn) 1.93 2.29 2.24 2.01 2.36 2.22 0.87", "110 (Zn4) 1.91 2.09 -2.15 -2.03 -2.21 -2.13 0.93", "111 (In2Zn) 1.94 2.23 -5.16 -4.79 -5.56 -5.17 0.63", "112 (In3Zn) 2.08 2.19 3.38 3.12 3.63 3.37 0.30", "113 (In4) 2.13 2.32 -3.13 -2.97 -3.24 -3.10 0.80", "114 (In2Zn2) 1.95 2.21 3.05 2.87 3.24 3.04 0.87", "115 (In2Zn2) 1.88 2.26 2.26 2.12 2.39 2.27 0.62", "116 (In2Zn2) 1.91 2.42 2.55 2.47 2.63 2.54 0.85", "117 (In3) 2.12 2.16 4.61 4.25 4.89 4.60 0.32", "118 (In2Zn) 1.95 2.09 4.25 3.89 4.50 4.24 0.62", "119 (In3Zn) 2.01 2.28 2.20 2.21 -2.24 2.19 0.91", "120 (In2Zn2) 1.97 2.24 -2.13 -1.96 -2.24 -2.11 0.70", "121 (In3Zn) 1.95 2.18 -1.61 -1.52 1.70 -1.59 0.95", "122 (In2Zn2) 2.00 2.21 3.75 3.52 3.93 3.73 0.34", "123 (In3Zn) 1.95 2.22 3.12 2.82 3.33 3.12 0.36", "124 (In3Zn) 1.92 2.28 1.21 1.20 1.18 1.18 0.85", "125 (In2Zn2) 1.96 2.24 -2.82 -2.65 -3.07 -2.83 0.57", "126 (In2Zn2) 2.01 2.19 1.70 1.53 1.84 1.70 0.32", "127 (InZn2) 1.92 2.07 4.35 4.11 4.51 4.33 0.38", "128 (InZn3) 1.92 2.22 -3.48 -3.32 -3.64 -3.46 0.35", "129 (InZn3) 1.95 2.13 2.19 2.08 2.36 2.18 0.83", "130 (In3Zn) 2.02 2.44 2.94 2.71 3.14 2.93 0.33", "131 (In3Zn) 1.93 2.62 -3.17 -2.92 -3.42 -3.15 0.71", "132 (InZn2) 1.94 2.04 4.82 4.46 5.08 4.82 0.22", "133 (In2Zn2) 1.96 2.19 -2.42 -2.26 -2.62 -2.41 0.41", "134 (In3Zn) 1.93 2.18 -1.79 -1.69 -1.91 -1.79 0.93", "135 (In3) 2.01 2.10 5.79 5.38 6.09 5.78 0.36", "136 (In2Zn2) 1.96 2.28 1.62 1.51 1.72 1.63 0.61", "137 (In2Zn) 1.92 2.13 5.26 4.86 5.54 5.26 0.16", "138 (InZn3) 1.92 2.14 2.28 2.27 2.29 2.26 0.27", "139 (In3Zn) 2.05 2.31 -1.95 -1.76 -2.09 -1.94 0.54", "140 (In3Zn) 2.11 2.26 2.71 2.57 2.94 2.71 0.76", "141 (In2Zn2) 1.93 2.20 0.96 0.98 1.03 0.97 0.71", "142 (In2Zn2) 1.92 2.27 2.05 1.94 2.16 2.04 0.10", "143 (InZn2) 1.87 2.04 3.49 3.13 3.71 3.49 0.76", "144 (In2Zn) 1.98 2.11 5.23 4.71 5.58 5.23 0.22", "145 (In2Zn2) 2.00 2.17 -2.48 -2.29 -2.67 -2.46 0.77", "146 (In2Zn2) 2.00 2.45 5.25 5.00 5.48 5.25 0.24", "147 (InZn2) 1.86 2.07 5.16 4.75 5.41 5.15 0.45", "148 (InZn3) 1.95 2.14 -2.99 -2.84 -3.16 -2.99 0.38", "149 (In3Zn) 1.98 2.27 -2.52 -2.40 -2.65 -2.49 0.85", "150 (Zn4) 1.96 2.04 -2.06 -1.99 -2.08 -2.05 0.87", "151 (InZn3) 1.99 2.10 2.79 -2.66 2.91 2.78 0.94", "152 (In2Zn2) 2.04 2.21 -3.46 -3.27 -3.72 -3.47 0.44", "153 (In2Zn) 1.92 2.25 -4.37 -4.20 -4.56 -4.35 0.96", "154 (InZn3) 1.93 2.15 -1.96 -1.94 -1.98 -1.94 0.57", "155 (In3Zn) 1.98 2.48 -1.49 -1.35 -1.61 -1.48 0.38", "156 (In2Zn2) 2.03 2.21 -3.66 -3.52 -3.85 -3.63 0.32", "157 (InZn2) 1.92 2.04 6.32 5.97 6.52 6.29 0.51", "158 (In3Zn) 2.09 2.21 -2.83 -2.63 -3.05 -2.82 0.26", "159 (InZn2) 1.97 2.11 -3.54 -3.41 3.68 -3.51 0.98", "160 (In3Zn) 2.06 2.32 2.55 2.41 2.74 2.55 0.78", "161 (InZn3) 1.89 2.14 -2.38 -2.28 -2.47 -2.37 0.27"], "mean_size_of_C_Q_MHz": {"all": {"r²SCAN": 2.89, "LAK": 2.71, "HSE06": 3.04, "semicore r²SCAN": 2.87}, "the 21 with 3 metals": {"r²SCAN": 4.55, "LAK": 4.23, "HSE06": 4.79, "semicore r²SCAN": 4.54}, "the 69 with 4 metals": {"r²SCAN": 2.38, "LAK": 2.25, "HSE06": 2.51, "semicore r²SCAN": 2.37}}}, "run_times": ["r²SCAN ground state, with core levels and field gradients, in VASP (162 atoms): 746 s on 16 vCPUs (AMD EPYC).", "LAK ground state, with core levels and field gradients, in VASP (162 atoms): 999 s on 16 vCPUs (AMD EPYC).", "HSE06 ground state, with core levels and field gradients, in VASP (162 atoms): 2,548 s on 16 vCPUs (Intel Xeon).", "semicore r²SCAN ground state, with core levels and field gradients, in VASP (162 atoms): 1,746 s on 16 vCPUs (Intel Xeon)."]}